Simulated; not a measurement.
{"formula": "SrCa3Pd2", "space_group": "C2/m", "property": "orbital make-up of the electronic states", "method": {"name": "r²SCAN+rVV10, with Löwdin's projections of the states", "program": "our DFT code", "known_error": "In our tests on 61 crystals, our DFT code and VASP agreed within 0.05 eV on a centre and 1 point on a share nine times in ten, but another choice of orbitals often changes a share by 10 to 60% of itself, and typically moves a centre by 0.1 eV, or by 0.3 for an early metal's d and 0.7 for a metal's p."}, "notes": ["Our DFT code projects the states on free atoms' orbitals, made orthogonal by Löwdin's method, and our own script averages over energy, so counts and shares are approximate.", "A shell's centre is the mean energy of the middle 80% of its filled states, over all its element's atoms, and its marks are the means around their 10% and 90% points. Its count includes its share of the bonds, so a formally empty shell has one too.", "Energies are from the Fermi level, and states are counted down to −12 eV. A shell may have gaps between its marks, so its centre is a mean and needn't be a level. Weight in a distant band can pull a mark far out, and the centre too.", "Densities of states are of both spins, and are converged to about 5%, except beside narrow peaks and in dips. Those at the Fermi level are averaged over about 0.1 eV, so beside a steep edge they take in its tail.", "The rest of the states lies in shells that aren't named, such as most elements' outer s, or in no orbital, as between the atoms. Most metals' empty p shells aren't projected on, so their neighbours' counts and shares take in part of that weight.", "The empty d shells of Sr and Ca are projected on for the shares, and not for the counts.", "The d shells of Sr and Ca are wide enough to take in part of the neighbours' states, so their weight at the Fermi level can be too high."], "values": {"filled_shells": {"Pd 4d": {"electrons_per_atom": 9.7, "centre_eV": -2.9, "lower_mark_eV": -3.6, "upper_mark_eV": -2.0}}, "states_at_the_fermi_level_per_eV_per_atom": 0.48, "mean_states_per_eV_per_atom_in_ranges_from_the_fermi_level": {"−1.5 to 0 eV": 0.5, "−0.3 to 0 eV": 0.51, "0 to 0.3 eV": 0.51, "0 to 1.5 eV": 0.81}, "shares_at_the_fermi_level_percent": {"Ca 3d": 39, "Sr 4d": 17, "Pd 4d": 5, "the rest": 38}, "states_at_the_fermi_level_per_eV_per_atom_of_its_element": {"Sr 4d": 0.49, "Ca 3d": 0.37, "Pd 4d": 0.077}}, "structure": {"cell": {"a": 17.139, "b": 4.345, "c": 12.169, "beta": 123.11}, "sites": [["Sr", "4i", 0.1519, 0, 0.2418], ["Ca", "4i", 0.1628, 0, 0.7523], ["Ca", "4i", 0.4046, 0, 0.0609], ["Ca", "4i", 0.4052, 0, 0.5474], ["Pd", "4i", 0.2298, 0, 0.0544], ["Pd", "4i", 0.2295, 0, 0.5554]], "relaxed_in": "r²SCAN+rVV10", "starting_structure": "a calculated one from the Alexandria database"}, "ground_state": {"method": "r²SCAN+rVV10", "program": "our DFT code", "energy_above_hull_meV_per_atom": 41, "magnetic_order": "none"}, "notes_on_the_results": {"notes": ["Within 1.5 eV of the Fermi level the density of states, per eV and atom and averaged over about 0.1 eV, is highest (1.05) at +1.20 eV. Within 1.5 eV of the Fermi level it is lowest (0.42) at −1.25 eV."]}, "run_times": {"this_property": ["Our DFT code, r²SCAN+rVV10 single point with density of states, 2 runs (12 atoms, 9×9×9 k-mesh, 16×16×16 k-mesh for the density of states): 3.5 to 4.3 min each on 16 vCPUs (AMD EPYC).", "Of these, the runs added for the analysis of the shells (methods run: r²SCAN+rVV10) used 56 vCPU-minutes.", "Of these, the runs added for the analysis of the Fermi level (methods run: r²SCAN+rVV10) used 69 vCPU-minutes.", "A calculation may also rest on runs that weren't added for it."]}}